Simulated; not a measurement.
{"title": "A matched pair for the selective deposition of Mo: MoO₂Br₂, with no inhibitor, on Mo(110) and on HfO₂", "precursor": "MoO₂Br₂ [dibromodioxomolybdenum]", "co-reactant": "H₂ [hydrogen]", "series": ["Selective deposition: each precursor, with no inhibitor, on two surfaces. The first is bare Mo(110), and the second is amorphous HfO₂ with 6.7 OH per nm²", "Selective deposition: MoO₂Br₂ [dibromodioxomolybdenum], with no inhibitor, on two surfaces. The first is bare Mo(110), and the second is each member in turn"], "method": "Plane-wave PAW DFT, on periodic slabs. Learned potentials quenched any glass and proposed the poses and paths, and r²SCAN+rVV10 refined the lowest, so it gives the structures, bond lengths and charges. The other functionals' energies are single points on those structures, with hybrids only where the slab has a gap. A lower pose or path may exist, and only a few sorts of first reaction were searched.", "known_errors": "Such calculations failed our test of whether they predict a measured selectivity. A kinetic rule, which we fixed beforehand, turned their energies into a call of growth on one surface, on the other, or with no selectivity. It was right for 22 of 50 published cases (44%), where always saying “no selectivity” is right for 25. Of the 25 selective cases it got 6 and had 3 backwards, and it called 9 of the other 25 selective. Where all the functionals agreed it was right for 19 of 38. On 24 further cases it got 11, as does that same guess. This tests the slabs, the energies and that rule together, and says nothing of any one energy's accuracy. The simpler comparisons of rates that are given here weren't tested themselves, and neither they nor the methods' agreement should be read as a forecast of whether or where a film grows. Each surface is one small, ideal patch, which is taken to stay as it is. A rate is that of the most reactive site that was found, however scarce, so a face with few such sites can seem as reactive as one with many. Steps, grain boundaries, dirt, later reactions, the precursor's decomposition in the gas and the growth of nuclei are left out, so a ratio of first steps' rates isn't a film's selectivity. This method's transition states missed our check against measurements: r²SCAN+rVV10 put 18 of 19, mostly of small molecules on silicon and metals, lower against the gas than experiments do, and was off by 0.38 eV on average (76% of their mean size, or 3.7 decades in a rate at 250 °C), and rev-vdW-DF2 by 0.30 eV (59%). A second check judged r²SCAN+rVV10's mean errors by pass marks that we fixed beforehand. Its measurements are mostly of small molecules, and its desorptions mostly of weakly bound ones, near 200 K. The 55 free-energy barriers to desorption from metals were 22% off, mostly too high, which passes, but is no better than guessing one value for all (rev-vdW-DF2 was 30% off, mostly too low, and misses). Without Au and Ag r²SCAN+rVV10's error is 32%, which would miss. The 31 on bare oxides and graphite were 18% off, which passes (rev-vdW-DF2 was 29% off, and misses). The 20 prefactors of desorption were 1.5 decades off, mostly too high, which only just passes, but is no better than guessing one value for all. The 16 free-energy barriers to a first reaction on metals were 26% off, mostly too low, which misses (rev-vdW-DF2 was 26% off, mostly too low, and misses). The 14 free-energy barriers to a layer's decomposition on metals were 51% off, mostly too high, which misses, and is no better than guessing one value for all (rev-vdW-DF2 was 50% off, and misses). The worst was four times too high, in a perfect layer that left its fragments no free site, and 3 more layers gave no value. The 10 chances that a precursor reacts at a collision were 4.2 decades off, too high in 8, which misses, and is no better than guessing one value for all (rev-vdW-DF2 was 4.0 decades off, too high in 8, and misses). About half of those references are our estimates from the dose that saturates a face, whereas the calculation is for its best site. The 12 chances that H₂ or CH₄ reacts at a collision with a metal were 1.6 decades off, too high in 12, which passes (rev-vdW-DF2 was 1.0 decades off, too high in 10, and passes). The 43 full layers' densities were 27% off, which misses. On metals the outcome was right for 42 of 43 molecules that react on heating, and 18 of 27 that leave whole, which misses. Another 5 of its slowest cases hadn't ended. No rate was checked for a precursor of Mo, Ru or Hf, on a native oxide, or for any precursor on a layer.", "definitions": "Energies are electronic ones, in eV, with no zero-point term. A binding energy, a top and a reaction energy count from the surface and the molecule apart, and are negative where they lie lower. A reaction's top is its highest saddle, or what stands in for one, and its products may lie higher still. Its barrier is that top above the whole molecule's bound state, as it's given. No barrier was searched between that state and the gas or a path's start, so the desorption barrier is taken as the binding's size. A reaction's values are those of the site where its path was followed, and its product may lie lower at another. A table of the fastest reaction's rates takes each method's own fastest at each temperature. A star marks what is bound to the surface, and ·H a molecule or ligand that has taken up a hydrogen.", "rates": {"about": "Rates are by transition-state theory, from each named method's energies on r²SCAN+rVV10's structures, with a value for each temperature. The spread is the range of the methods' logarithms. rev-vdW-DF2 and optB88-vdW are close kin, so their agreement shows little. Gases are ideal, with their translation, rigid rotation, symmetry number and spin. Calculated vibrations are r²SCAN+rVV10's harmonic ones, of the whole molecule and of the surface's light atoms that it engages. A small imaginary one counts as real, and any under 50 cm⁻¹ is raised to that. Estimated vibrations come from a rule of ours, which turns a gas's rigid motions into soft vibrations and is fitted to calculated ones, so their prefactors are only typical ones. On 919 calculated states, most of them outside that fit, it misses the free energy's thermal part by 12% on average (about 13-fold in a rate at 280 °C), and by far more with bulky ligands, so it's shifted to match a like calculated state where there is one. Where H₂ meets a precursor's fragment, the estimate for a top or an added product is instead the median of the like calculated ones, which misses those by 7% on average. Every site is taken to cover 0.2 nm², to match the calculated one, to ignore its neighbours and to trap each molecule that strikes it while it's empty. Desorption follows from that by detailed balance. “At once” marks a constant over kT/h, about 10¹³ s⁻¹, where this theory fails and no spread is given. A reaction's rate is how fast an unreacted site is converted for good, if that were its only reaction. A product can fall back until its by-product leaves, or until a further step uses it up, which is assumed to take a second. Only the time that a site spends unreacted is counted, so a rate can exceed that step's. A reaction with no barrier, whose product lies below the bound molecule, is taken straight from the gas, with no wait as that molecule, so its rate is an upper limit. An H atom that splits off an arriving molecule on a metal is assumed not to return. The rate includes the wait for a molecule, so it can't exceed the collisions, and methods that all reach that limit may still differ on the barrier. Tunnelling, other conformers and a weakly bound molecule's free gliding are left out, so the spread isn't the whole error. These are single steps on an ideal face, and not rates of growth.", "celsius": [250, 400, 550], "pressures_Pa": {"precursor": 10, "co-reactant": 100}}, "surfaces": {"Mo(110)": {"is": "bare Mo(110)", "work_function_eV": {"r²SCAN+rVV10": 4.74}}, "HfO₂": {"is": "amorphous HfO₂ with 6.7 OH per nm²", "note": "This is one patch of 1.2 nm² of one glass, whose sites differ from each other and from other patches'.", "slab's_band_edges_from_the_vacuum_eV": {"r²SCAN+rVV10": {"highest_filled": -5.69, "lowest_empty": -1.4}, "HSE06-D3(BJ)": {"highest_filled": -6.39, "lowest_empty": -1.07}}}}, "precursor_on_the_clean_surfaces": {"Mo(110)": {"cell": "1.12 nm², 64 atoms before the gas, 3×3 k-points and 540 eV", "doubts": ["Some of these results are doubtful; see the notes after them."], "whole_molecule": {"held_by": "4 bonds between its Mo and the face's Mo, 5 bonds between its O and the face's Mo and 5 bonds between its Br and the face's Mo", "shortest_distances_Å": {"its Mo to the face's Mo": 2.29, "its O to the face's Mo": 2.05, "its Br to the face's Mo": 2.72}, "its_most_stretched_bond": "Mo–O, by 23%", "bader_charge_of_the_bound_molecule_e": -2.35, "binding_energy_eV": {"r²SCAN+rVV10": -5.66, "rev-vdW-DF2": -5.09, "optB88-vdW": -5.04, "spread": "0.62 eV (11%)"}, "vibrations": "calculated", "desorption": {"log10_prefactor_per_second_at_400_C": 18.0, "log10_rate_constant_per_second": {"r²SCAN+rVV10": [-35.5, -23.5, -16.0], "rev-vdW-DF2": [-30.0, -19.3, -12.5], "optB88-vdW": [-29.5, -18.9, -12.2], "spread": [6.0, 4.6, 3.8]}}}, "fastest_reaction_by_r²SCAN+rVV10_at_400_C": {"equation": "MoO₂Br₂ → MoBr* + O* + O* + Br*, in which further bonds part too", "doubts": ["Some of these results are doubtful; see the notes after them."], "sort": "scission of its Mo–Br bond", "bader_charge_of_the_gas's_atoms_at_its_end_e": -2.98, "vibrations": "calculated", "notes_on_the_results": {"doubts": ["No barrier was found on the path to its product, so its rate is an upper limit.", "Bonds other than its own changed too, and the energies include that.", "Its reaction energy is that of a lower form of the product, to which no way was calculated."]}}, "log10_rate_of_the_fastest_reaction_per_site_per_second": {"r²SCAN+rVV10": [4.1, 4.1, 4.0], "rev-vdW-DF2": [4.1, 4.1, 4.0], "optB88-vdW": [4.1, 4.1, 4.0], "spread": [0.0, 0.0, 0.0]}, "other_reactions": [{"equation": "MoO₂Br₂ → MoOBr₂* + O*", "doubts": ["Some of these results are doubtful; see the notes after them."], "r²SCAN+rVV10": {"top_eV": -5.58}, "notes_on_the_results": {"doubts": ["At 400 °C its product mostly falls back.", "Its saddle is DFT's version of a proposed path's top, and wasn't joined to the reactants and the product, so a higher one may lie on the way."]}}], "notes_on_the_results": {"doubts": ["The bound molecule has a bond far longer than in the gas (Mo–O, by 23%), so it's only loosely called whole."]}}, "HfO₂": {"cell": "1.19 nm², 105 atoms before the gas, 1×1 k-points and 540 eV", "doubts": ["Some of these results are doubtful; see the notes after them."], "whole_molecule": {"held_by": "1 bond between its O and the face's Hf, 2 bonds between its Mo and the face's O and 2 hydrogen bonds between its Br and the face's H", "shortest_distances_Å": {"its O to the face's Hf": 2.26, "its Mo to the face's O": 2.12, "its Br to the face's H": 2.44}, "its_most_stretched_bond": "Mo–Br, by 10%", "bader_charge_of_the_bound_molecule_e": -0.2, "binding_energy_eV": {"r²SCAN+rVV10": -2.01, "rev-vdW-DF2": -1.56, "optB88-vdW": -1.77, "HSE06-D3(BJ)": -2.06, "ωB97M-V": -2.05, "spread": "0.50 eV (25%)"}, "vibrations": "calculated", "desorption": {"log10_prefactor_per_second_at_400_C": 18.1, "log10_rate_constant_per_second": {"r²SCAN+rVV10": [0.1, 4.1, 6.7], "rev-vdW-DF2": [4.5, 7.5, 9.4], "optB88-vdW": [2.4, 6.0, 8.2], "HSE06-D3(BJ)": [-0.3, 3.8, 6.4], "ωB97M-V": [-0.2, 3.9, 6.5], "spread": [4.8, 3.7, 3.0]}}}, "fastest_reaction_by_r²SCAN+rVV10_at_400_C": {"equation": "O–H* + MoO₂Br₂ → O–MoO₂Br* + HBr", "sort": "exchange of its Br with the face's O–H", "lengths_at_its_top_Å": {"O–H, parting": 1.06, "H–Br, forming": 1.91, "Mo–O, forming": 1.94}, "barrier_eV": {"r²SCAN+rVV10": 0.88, "rev-vdW-DF2": 0.81, "optB88-vdW": 0.89, "HSE06-D3(BJ)": 0.79, "ωB97M-V": 1.07, "spread": "0.28 eV (32%)"}, "top_eV": {"r²SCAN+rVV10": -1.13, "rev-vdW-DF2": -0.75, "optB88-vdW": -0.88, "HSE06-D3(BJ)": -1.27, "ωB97M-V": -0.98, "spread": "0.52 eV (46%)"}, "reaction_energy_with_the_by_product_in_the_gas_eV": {"r²SCAN+rVV10": -1.15, "rev-vdW-DF2": -0.87, "optB88-vdW": -0.99, "HSE06-D3(BJ)": -1.27, "ωB97M-V": -1.18, "spread": "0.40 eV (35%)"}, "desorption_barrier_of_the_by_product_eV": {"r²SCAN+rVV10": 0.28, "rev-vdW-DF2": 0.24, "optB88-vdW": 0.28, "HSE06-D3(BJ)": 0.32, "ωB97M-V": 0.23, "spread": "0.09 eV (32%)"}, "vibrations": "calculated and estimated", "log10_prefactor_per_second_at_400_C": 13.1}, "log10_rate_of_the_fastest_reaction_per_site_per_second": {"r²SCAN+rVV10": [4.1, 4.1, 4.0], "rev-vdW-DF2": [4.1, 3.6, 2.9], "optB88-vdW": [4.1, 4.0, 3.6], "HSE06-D3(BJ)": [4.1, 4.1, 4.0], "ωB97M-V": [3.1, 4.0, 3.9], "spread": [1.0, 0.5, 1.1]}, "other_reactions": [{"equation": "O–H* + MoO₂Br₂ → O–MoOBr₂(OH)*", "r²SCAN+rVV10": {"top_eV": -1.46}, "notes_on_the_results": {"doubts": ["At 400 °C its product mostly falls back."]}}, {"equation": "MoO₂Br₂ → MoO₂Br* + Br*", "doubts": ["Some of these results are doubtful; see the notes after them."], "r²SCAN+rVV10": {"top_eV": -1.36}, "notes_on_the_results": {"doubts": ["At 400 °C its product mostly falls back.", "Its saddle is very loose, or another motion's.", "A path with a saddle 0.40 eV lower was passed over, for its poorer product or its other stages."]}}], "notes_on_the_results": {"doubts": ["D3's coefficients for Mo switch near these structures, by a step of about 0.09 eV for each such atom, so HSE06-D3(BJ)'s values are less sure."]}}}, "co_reactant_on_the_clean_surface": {"Mo(110)": {"cell": "1.12 nm², 64 atoms before the gas, 3×3 k-points and 510 eV", "whole_molecule": {"held_by": "2 bonds between its H and the face's Mo", "shortest_distances_Å": {"its H to the face's Mo": 1.88}, "its_most_stretched_bond": "H–H, by 17%", "bader_charge_of_the_bound_molecule_e": -0.17, "binding_energy_eV": {"r²SCAN+rVV10": -0.5, "rev-vdW-DF2": -0.4, "optB88-vdW": -0.35, "spread": "0.15 eV (30%)"}, "vibrations": "calculated", "desorption": {"log10_prefactor_per_second_at_400_C": 14.4, "log10_rate_constant_per_second": {"r²SCAN+rVV10": [10.2, 11.2, 11.7], "rev-vdW-DF2": [11.1, 11.9, 12.3], "optB88-vdW": [11.6, 12.3, 12.6], "spread": [1.4, 1.1, 0.9]}}}, "fastest_reaction_by_r²SCAN+rVV10_at_400_C": {"equation": "H₂ → H* + H*", "doubts": ["Some of these results are doubtful; see the notes after them."], "sort": "scission of its H–H bond", "lengths_at_its_top_Å": {"H–H, parting": 1.06}, "bader_charge_of_the_gas's_atoms_at_its_end_e": -0.98, "barrier_eV": {"r²SCAN+rVV10": 0.05, "rev-vdW-DF2": 0.07, "optB88-vdW": 0.08, "spread": "0.03 eV"}, "top_eV": {"r²SCAN+rVV10": -0.45, "rev-vdW-DF2": -0.34, "optB88-vdW": -0.27, "spread": "0.18 eV (40%)"}, "reaction_energy_eV": {"r²SCAN+rVV10": -1.62, "rev-vdW-DF2": -1.41, "optB88-vdW": -1.33, "spread": "0.29 eV (18%)"}, "vibrations": "calculated", "log10_prefactor_per_second_at_400_C": 13.0, "notes_on_the_results": {"doubts": ["By r²SCAN+rVV10 at 400 °C its H could return within a second, so its rate holds only if that H is carried off."]}}, "log10_rate_of_the_fastest_reaction_per_site_per_second": {"r²SCAN+rVV10": [6.2, 6.2, 6.1], "rev-vdW-DF2": [6.2, 6.1, 6.0], "optB88-vdW": [6.2, 6.0, 5.9], "spread": [0.0, 0.2, 0.2]}}}, "co_reactant_on_what_the_precursor_leaves_at_250_C": {"HfO₂": {"the_fragment": "It's the product of O–H* + MoO₂Br₂ → O–MoO₂Br* + HBr. The fragment is taken as given. By r²SCAN+rVV10 at 250 °C and 10 Pa it forms at 10^4.1 s⁻¹ for each site. An atom that is called the face's may be the fragment's.", "cell": "1.19 nm², 108 atoms before the gas, 1×1 k-points and 540 eV", "doubts": ["Some of these results are doubtful; see the notes after them."], "whole_molecule": {"held_by": "no bond or hydrogen bond, going by distances", "shortest_distances_Å": {"its H to the face's Hf": 2.93}, "bader_charge_of_the_bound_molecule_e": 0.0, "binding_energy_eV": {"r²SCAN+rVV10": -0.13, "rev-vdW-DF2": -0.11, "optB88-vdW": -0.15, "HSE06-D3(BJ)": -0.15, "ωB97M-V": -0.16, "spread": "0.05 eV (38%)"}, "vibrations": "calculated", "desorption": {"log10_prefactor_per_second_at_400_C": 12.9, "log10_rate_constant_per_second": {"r²SCAN+rVV10": [12.7, 12.7, 12.7], "rev-vdW-DF2": [12.9, 12.9, 12.9], "optB88-vdW": [12.5, 12.6, 12.7], "HSE06-D3(BJ)": [12.5, 12.6, 12.6], "ωB97M-V": [12.4, 12.6, 12.6], "spread": [0.5, 0.3, 0.3]}}}, "fastest_reaction_by_r²SCAN+rVV10_at_400_C": {"equation": "MoO₂Br* + H₂ → MoHO₂* + HBr", "sort": "transfer of its hydrogen to the fragment's Br", "lengths_at_its_top_Å": {"H–H, parting": 0.96, "H–Br, forming": 1.73, "Mo–H, forming": 1.86}, "barrier_eV": {"r²SCAN+rVV10": 1.21, "rev-vdW-DF2": 1.12, "optB88-vdW": 1.18, "HSE06-D3(BJ)": 1.22, "ωB97M-V": 1.47, "spread": "0.35 eV (29%)"}, "top_eV": {"r²SCAN+rVV10": 1.08, "rev-vdW-DF2": 1.01, "optB88-vdW": 1.04, "HSE06-D3(BJ)": 1.07, "ωB97M-V": 1.31, "spread": "0.30 eV (28%)"}, "reaction_energy_with_the_by_product_in_the_gas_eV": {"r²SCAN+rVV10": 1.48, "rev-vdW-DF2": 1.36, "optB88-vdW": 1.44, "HSE06-D3(BJ)": 1.4, "ωB97M-V": 1.33, "spread": "0.15 eV (10%)"}, "desorption_barrier_of_the_by_product_eV": {"r²SCAN+rVV10": 0.46, "rev-vdW-DF2": 0.4, "optB88-vdW": 0.45, "HSE06-D3(BJ)": 0.42, "ωB97M-V": 0.06, "spread": "0.40 eV (87%)"}, "vibrations": "calculated", "log10_prefactor_per_second_at_400_C": 10.0}, "log10_rate_of_the_fastest_reaction_per_site_per_second": {"r²SCAN+rVV10": [-8.0, -5.3, -3.7], "rev-vdW-DF2": [-7.1, -4.7, -3.3], "optB88-vdW": [-7.6, -5.0, -3.5], "HSE06-D3(BJ)": [-7.6, -5.1, -3.6], "ωB97M-V": [-9.7, -6.9, -5.1], "spread": [2.6, 2.2, 1.8]}, "other_reactions": [{"equation": "MoO₂Br* + H₂ → MoHOBr(OH)*", "r²SCAN+rVV10": {"top_eV": 1.34, "reaction_energy_eV": 0.5}, "notes_on_the_results": {"doubts": ["At 400 °C its product mostly falls back."]}}], "notes_on_the_results": {"doubts": ["D3's coefficients for Mo switch near these structures, by a step of about 0.08 eV for each such atom, so HSE06-D3(BJ)'s values are less sure."]}}}, "comparison": {"about": "These are calculated steps on ideal slabs, and no forecast of whether or where a film grows, even where the methods agree. A rule that we built on such steps called 22 of 50 published cases of selective deposition rightly (44%), where always saying “no selectivity” gets 25. What follows comes from the same states as the rates above. The precursor's uptake is how often an empty site gains it for at least a second. Where the bound molecule stays that long, every collision is assumed to count, less any that a calculated saddle before that state turns back. Otherwise it's the collisions times the chance of its likeliest reaction that leaves its central atom there. It has a range where a product can fall back or carry that atom off, or where the whole molecule, if it ignored its neighbours, would fill most sites but leaves within a second, as the further step that uses that state up takes a second or no time. Where r²SCAN+rVV10 has a by-product leave within that second, its calculated exit is the further step, and gives no range.", "log10_of_the_precursor's_uptake_on_Mo(110)_over_that_on_HfO₂": {"r²SCAN+rVV10": [0.0, 0.0, 0.0], "rev-vdW-DF2": [0.0, 0.4, "0.0 to 1.1"], "optB88-vdW": [0.0, 0.1, 0.5], "spread": [0.0, 0.4, 1.1]}, "at_400_C": "By r²SCAN+rVV10, on Mo(110) the precursor binds by 5.7 eV and stays, and is assumed to be taken up at every collision, which is an upper limit, as any barrier on its way in is left out. On Mo(110) its bound state already has a bond far longer than in the gas, and so is partly reacted. On HfO₂ the precursor is taken up by reacting (O–H* + MoO₂Br₂ → O–MoO₂Br* + HBr), at about 10^4 s⁻¹. Its calculated uptake is within tenfold on the two by all 3 methods. It's over 1 s⁻¹ on both by all 3 methods."}, "run_times": {"about": "Measured hours of all the calculations that this pair draws on, most of which other records share. A card is a GPU.", "programs": ["dft", "dft", "PET-MAD-S 1.6.0", "simple-dftd3 1.7"], "r²SCAN+rVV10": {"core_hours": 541.57, "card_hours": 0.01}, "rev-vdW-DF2": {"core_hours": 37.4}, "optB88-vdW": {"core_hours": 26.74}, "HSE06-D3(BJ)": {"core_hours": 72.19, "card_hours": 0.01}, "ωB97M-V": {"core_hours": 309.63, "card_hours": 0.01}, "searches, and other runs": {"core_hours": 193.71, "card_hours": 0.16}}}